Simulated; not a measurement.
{"formula": "Ti2MnPtSb2", "space_group": "R3m", "property": "magnetic moments under pressure", "method": {"name": "r²SCAN, from cells of slightly less and more volume with the shape and atoms relaxed, at 0 K", "program": "dft", "known_error": "In our tests of r²SCAN on three strongly magnetic metals, the net moment's fall with pressure was within 12% of the measured one in two of them, but three times too small in YFe₂, and in 29 crystals whose d ln m/d ln V was 1 or more, another meta-GGA found no magnetic order in half, and typically differed by a factor of two in the rest."}, "notes": ["The values leave out spin–orbit coupling.", "The remaining notes are on the crystal's structure and ground state.", "r²SCAN can give a metal moments that are too large, or that the real one lacks, and can choose the wrong order."], "caution": "The crystal's structure or ground state is in some doubt; see the notes after the results.", "structure": {"cell": {"a": 4.331, "c": 21.316}, "sites": [["Ti", "3a", 0, 0, 0], ["Ti", "3a", 0, 0, 0.4942], ["Mn", "3a", 0, 0, 0.1206], ["Pt", "3a", 0, 0, 0.624], ["Sb", "3a", 0, 0, 0.2416], ["Sb", "3a", 0, 0, 0.751]], "relaxed_in": "r²SCAN", "starting_structure": "a calculated one, made by putting other elements into a structure from the Materials Project or the Crystallography Open Database and relaxing it with the learned potential PET-OMat"}, "values": {"log_moment_slope_with_log_volume": 3.14, "hydrostatic_bulk_modulus_GPa": 109}, "ground_state": {"method": "r²SCAN", "program": "dft", "energy_above_hull_meV_per_atom": 11, "magnetic_order": "ferrimagnetic", "kind_of_order_is_decided_in_this_method": false}, "notes_on_the_results": {"notes": ["With 2% less and more volume (steps of 0.02 in ln V), and the shape and atoms relaxed, in the same magnetic order, the pressure changes by +2.30 and −2.07 GPa, which is a bulk modulus of 109 GPa. Each 1% of volume changes a by 0.33% and c by 0.34%.", "The integral of the spin density's size, which is 0.73 μB per atom, changes by −6.35% when squeezed and by +6.20% when stretched, so d ln m/d ln V is 3.14. The net moment doesn't change.", "The remaining notes are on the crystal's structure and ground state.", "The magnetic order is undecided, since the lowest states are too close to rank with confidence."]}, "run_times": {"this_property": ["r²SCAN relaxation in a fixed cell, 5 runs (6 atoms, 864 k-points, spin-polarised): from 17 s (2 steps) to 32 s (4 steps) on 16 vCPUs (AMD EPYC), summing to 1.9 min."]}}